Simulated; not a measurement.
{"material": "amorphous Sc₂Ti₂O₇ on GaN", "family": "amorphous insulators on GaN and silicon carbide", "design": {"channel": "GaN", "host": "Ti", "guest": "Sc", "share": 0.5, "nitrogen": 0}, "what": "one periodic stack of amorphous Sc₂Ti₂O₇ and GaN(0001), with two interfaces", "formula": "Ga120Sc20Ti20H18N120O79", "method": "Quenched from the melt with the learned potential PET-MAD, and partly relaxed in r²SCAN with the channel's inner planes held. The barriers use this stack's line-up, HSE06 edges for the channel, and dielectric-dependent PBE0 edges for the vibrating glass. The channel is two mirrored halves, whose backs are capped with hydrogen and face each other across a gap.", "check_against_measurements": {"summary": "Barriers for holes were compared with 18 photoemission values from three groups, mostly of simple oxides on GaN. A change of insulator within one group's values was 0.63 eV off, against 1.03 eV for predicting no change, but among the metal oxides alone it was hardly better than predicting no change. Barriers for electrons failed the same check (1.6 eV off, no better than no change), and oxynitrides, the interface's own dipole and the other properties are unchecked.", "properties": {"barrier for holes": {"bar": "missed, with an error in a change of 0.63 eV, where 0.5 was allowed and predicting no change gives 1.03", "least_change_taken_as_resolved": "0.65 eV"}}, "failed": {"barrier for electrons": "an error in a change of 1.63 eV, against a bar of 0.50 and 1.60 for predicting no change"}}, "known_limit": "Against 12 measured cases on GaN and SiC, ten of this method's conduction edges were within about 0.8 eV, as often high as low. MgO's was about 3 eV too low, and that of an oxide of Al and Ti 1.5 eV too high. So a change in the barrier for electrons between insulators was no better than predicting none.", "caveats": ["By our own rule, a cell is partly crystallised if its cations' strongest Bragg peak is over half a perfect crystal's. Glassy ones have 0.15 to 0.4 of it, and some lie between.", "The hybrid's gaps of these glasses can miss those of real films by about 2 eV either way. Silica's is 9.9 eV against a measured 8.9 (Afanas'ev and Stesmans, 2000), and MgO's barriers on GaN are 2.3 eV for holes and 0.1 for electrons, against a measured 1.2 and 2.8 (Supardan and colleagues, 2019)."], "against_photoemission": "This very pair wasn't compared. In the check's TiO₂ on GaN, the insulator's conduction edge over the channel's valence edge is 0.53 eV above one group's measured value, and the barrier for holes is 0.34 eV above one group's measured value. This design may miss by another amount.", "quench_ps": 13.8, "partly_crystallised": false, "strongest_bragg_peak_of_the_cations": 0.291, "barriers_ev": {"electrons": 0.733, "holes": 1.197}, "r2scan_gap_at_one_k_point_ev": 2.318, "largest_force_left_ev_angstrom": 0.111, "structure_from_learned_potential": {"lattice_angstrom": [[9.567, 5.524, 0.0], [-9.567, 5.524, 0.0], [0.0, 0.0, 46.687]], "sites_fractional": [["Ga", 0.9997, 0.4932, 0.6015], ["Ga", 0.1661, 0.8301, 0.5997], ["Ga", 0.0008, 0.996, 0.6013], ["Ga", 0.1649, 0.3288, 0.6012], ["Ga", 0.3352, 0.6665, 0.6], ["Ga", 0.332, 0.1646, 0.601], ["Ga", 0.5011, 0.5024, 0.6018], ["Ga", 0.6664, 0.8305, 0.6021], ["Ga", 0.5056, 0.9999, 0.598], ["Ga", 0.6652, 0.3264, 0.602], ["Ga", 0.8359, 0.6645, 0.6024], ["Ga", 0.8333, 0.1633, 0.6015], ["N", 0.1649, 0.6612, 0.5873], ["N", 0.3355, 0.9995, 0.587], ["N", 0.1648, 0.163, 0.5868], ["N", 0.331, 0.4961, 0.5876], ["N", 0.503, 0.8315, 0.586], ["N", 0.5007, 0.3334, 0.5888], ["N", 0.6705, 0.6659, 0.5878], ["N", 0.8342, 0.9968, 0.5882], ["N", 0.671, 0.1669, 0.5861], ["N", 0.8325, 0.4958, 0.5882], ["N", 0.9995, 0.8309, 0.587], ["N", 0.9995, 0.328, 0.587], ["Ga", 0.1661, 0.6654, 0.5454], ["Ga", 0.3334, 0.0003, 0.5452], ["Ga", 0.166, 0.1661, 0.5454], ["Ga", 0.3329, 0.4991, 0.5457], ["Ga", 0.5009, 0.8329, 0.5448], ["Ga", 0.5005, 0.3337, 0.5461], ["Ga", 0.6676, 0.6668, 0.546], ["Ga", 0.8333, 0.9995, 0.546], ["Ga", 0.668, 0.1676, 0.5449], ["Ga", 0.8332, 0.4996, 0.5461], ["Ga", 0.9993, 0.8329, 0.5454], ["Ga", 0.9999, 0.3325, 0.5455], ["N", 0.0, 0.5, 0.5316], ["N", 0.1667, 0.8333, 0.5316], ["N", 0.0, 0.0, 0.5316], ["N", 0.1667, 0.3333, 0.5316], ["N", 0.3333, 0.6667, 0.5316], ["N", 0.3333, 0.1667, 0.5316], ["N", 0.5, 0.5, 0.5316], ["N", 0.6667, 0.8333, 0.5316], ["N", 0.5, 0.0, 0.5316], ["N", 0.6667, 0.3333, 0.5316], ["N", 0.8333, 0.6667, 0.5316], ["N", 0.8333, 0.1667, 0.5316], ["Ga", 0.0, 0.5, 0.4897], ["Ga", 0.1667, 0.8333, 0.4897], ["Ga", 0.0, 0.0, 0.4897], ["Ga", 0.1667, 0.3333, 0.4897], ["Ga", 0.3333, 0.6667, 0.4897], ["Ga", 0.3333, 0.1667, 0.4897], ["Ga", 0.5, 0.5, 0.4897], ["Ga", 0.6667, 0.8333, 0.4897], ["Ga", 0.5, 0.0, 0.4897], ["Ga", 0.6667, 0.3333, 0.4897], ["Ga", 0.8333, 0.6667, 0.4897], ["Ga", 0.8333, 0.1667, 0.4897], ["N", 0.1667, 0.6667, 0.476], ["N", 0.3333, 1.0, 0.476], ["N", 0.1667, 0.1667, 0.476], ["N", 0.3333, 0.5, 0.476], ["N", 0.5, 0.8333, 0.476], ["N", 0.5, 0.3333, 0.476], ["N", 0.6667, 0.6667, 0.476], ["N", 0.8333, 1.0, 0.476], ["N", 0.6667, 0.1667, 0.476], ["N", 0.8333, 0.5, 0.476], ["N", 0.0, 0.8333, 0.476], ["N", 1.0, 0.3333, 0.476], ["Ga", 0.1667, 0.6667, 0.4341], ["Ga", 0.3333, 1.0, 0.4341], ["Ga", 0.1667, 0.1667, 0.4341], ["Ga", 0.3333, 0.5, 0.4341], ["Ga", 0.5, 0.8333, 0.4341], ["Ga", 0.5, 0.3333, 0.4341], ["Ga", 0.6667, 0.6667, 0.4341], ["Ga", 0.8333, 1.0, 0.4341], ["Ga", 0.6667, 0.1667, 0.4341], ["Ga", 0.8333, 0.5, 0.4341], ["Ga", 0.0, 0.8333, 0.4341], ["Ga", 1.0, 0.3333, 0.4341], ["N", 0.0, 0.5, 0.4204], ["N", 0.1667, 0.8333, 0.4204], ["N", 0.0, 0.0, 0.4204], ["N", 0.1667, 0.3333, 0.4204], ["N", 0.3333, 0.6667, 0.4204], ["N", 0.3333, 0.1667, 0.4204], ["N", 0.5, 0.5, 0.4204], ["N", 0.6667, 0.8333, 0.4204], ["N", 0.5, 0.0, 0.4204], ["N", 0.6667, 0.3333, 0.4204], ["N", 0.8333, 0.6667, 0.4204], ["N", 0.8333, 0.1667, 0.4204], ["Ga", 0.0, 0.5, 0.3785], ["Ga", 0.1667, 0.8333, 0.3785], ["Ga", 0.0, 0.0, 0.3785], ["Ga", 0.1667, 0.3333, 0.3785], ["Ga", 0.3333, 0.6667, 0.3785], ["Ga", 0.3333, 0.1667, 0.3785], ["Ga", 0.5, 0.5, 0.3785], ["Ga", 0.6667, 0.8333, 0.3785], ["Ga", 0.5, 0.0, 0.3785], ["Ga", 0.6667, 0.3333, 0.3785], ["Ga", 0.8333, 0.6667, 0.3785], ["Ga", 0.8333, 0.1667, 0.3785], ["N", 0.1667, 0.6667, 0.3647], ["N", 0.3333, 1.0, 0.3647], ["N", 0.1667, 0.1667, 0.3647], ["N", 0.3333, 0.5, 0.3647], ["N", 0.5, 0.8333, 0.3647], ["N", 0.5, 0.3333, 0.3647], ["N", 0.6667, 0.6667, 0.3647], ["N", 0.8333, 1.0, 0.3647], ["N", 0.6667, 0.1667, 0.3647], ["N", 0.8333, 0.5, 0.3647], ["N", 0.0, 0.8333, 0.3647], ["N", 1.0, 0.3333, 0.3647], ["H", 0.3333, 1.0, 0.3429], ["H", 0.1667, 0.1667, 0.3429], ["H", 0.3333, 0.5, 0.3429], ["H", 0.5, 0.8333, 0.3429], ["H", 0.6667, 0.6667, 0.3429], ["H", 0.6667, 0.1667, 0.3429], ["H", 0.8333, 0.5, 0.3429], ["H", 0.0, 0.8333, 0.3429], ["H", 1.0, 0.3333, 0.3429], ["Ga", 0.0062, 0.4982, 0.0017], ["Ga", 0.1662, 0.8322, 0.0007], ["Ga", 0.0014, 0.9971, 0.9996], ["Ga", 0.1622, 0.3264, 0.9988], ["Ga", 0.3364, 0.667, 0.0001], ["Ga", 0.3301, 0.1652, 0.999], ["Ga", 0.4948, 0.4971, 0.0007], ["Ga", 0.6664, 0.8328, 0.0003], ["Ga", 0.4987, 0.0006, 0.0017], ["Ga", 0.6698, 0.3346, 0.9992], ["Ga", 0.8314, 0.6667, 0.0016], ["Ga", 0.8335, 0.1647, 0.9983], ["N", 0.1703, 0.6682, 0.0141], ["N", 0.3314, 0.9995, 0.0138], ["N", 0.1659, 0.164, 0.0142], ["N", 0.3268, 0.496, 0.0131], ["N", 0.5002, 0.8338, 0.0145], ["N", 0.5, 0.3295, 0.013], ["N", 0.6633, 0.6659, 0.0143], ["N", 0.8348, 0.9996, 0.0127], ["N", 0.6681, 0.1673, 0.0128], ["N", 0.837, 0.5004, 0.0137], ["N", 0.0001, 0.8311, 0.0142], ["N", 0.9981, 0.3276, 0.014], ["Ga", 0.1676, 0.6672, 0.0558], ["Ga", 0.3328, 0.0004, 0.0556], ["Ga", 0.1668, 0.1664, 0.0554], ["Ga", 0.3318, 0.4991, 0.0553], ["Ga", 0.5, 0.8331, 0.0559], ["Ga", 0.4999, 0.3322, 0.0551], ["Ga", 0.6661, 0.6668, 0.0559], ["Ga", 0.8339, 0.0004, 0.055], ["Ga", 0.6677, 0.1673, 0.0552], ["Ga", 0.8337, 0.4999, 0.0556], ["Ga", 0.0003, 0.8336, 0.0558], ["Ga", 1.0, 0.3318, 0.0555], ["N", 0.0, 0.5, 0.0693], ["N", 0.1667, 0.8333, 0.0693], ["N", 0.0, 0.0, 0.0693], ["N", 0.1667, 0.3333, 0.0693], ["N", 0.3333, 0.6667, 0.0693], ["N", 0.3333, 0.1667, 0.0693], ["N", 0.5, 0.5, 0.0693], ["N", 0.6667, 0.8333, 0.0693], ["N", 0.5, 0.0, 0.0693], ["N", 0.6667, 0.3333, 0.0693], ["N", 0.8333, 0.6667, 0.0693], ["N", 0.8333, 0.1667, 0.0693], ["Ga", 0.0, 0.5, 0.1113], ["Ga", 0.1667, 0.8333, 0.1113], ["Ga", 0.0, 0.0, 0.1113], ["Ga", 0.1667, 0.3333, 0.1113], ["Ga", 0.3333, 0.6667, 0.1113], ["Ga", 0.3333, 0.1667, 0.1113], ["Ga", 0.5, 0.5, 0.1113], ["Ga", 0.6667, 0.8333, 0.1113], ["Ga", 0.5, 0.0, 0.1113], ["Ga", 0.6667, 0.3333, 0.1113], ["Ga", 0.8333, 0.6667, 0.1113], ["Ga", 0.8333, 0.1667, 0.1113], ["N", 0.1667, 0.6667, 0.125], ["N", 0.3333, 1.0, 0.125], ["N", 0.1667, 0.1667, 0.125], ["N", 0.3333, 0.5, 0.125], ["N", 0.5, 0.8333, 0.125], ["N", 0.5, 0.3333, 0.125], ["N", 0.6667, 0.6667, 0.125], ["N", 0.8333, 1.0, 0.125], ["N", 0.6667, 0.1667, 0.125], ["N", 0.8333, 0.5, 0.125], ["N", 0.0, 0.8333, 0.125], ["N", 1.0, 0.3333, 0.125], ["Ga", 0.1667, 0.6667, 0.1669], ["Ga", 0.3333, 1.0, 0.1669], ["Ga", 0.1667, 0.1667, 0.1669], ["Ga", 0.3333, 0.5, 0.1669], ["Ga", 0.5, 0.8333, 0.1669], ["Ga", 0.5, 0.3333, 0.1669], ["Ga", 0.6667, 0.6667, 0.1669], ["Ga", 0.8333, 1.0, 0.1669], ["Ga", 0.6667, 0.1667, 0.1669], ["Ga", 0.8333, 0.5, 0.1669], ["Ga", 0.0, 0.8333, 0.1669], ["Ga", 1.0, 0.3333, 0.1669], ["N", 0.0, 0.5, 0.1806], ["N", 0.1667, 0.8333, 0.1806], ["N", 0.0, 0.0, 0.1806], ["N", 0.1667, 0.3333, 0.1806], ["N", 0.3333, 0.6667, 0.1806], ["N", 0.3333, 0.1667, 0.1806], ["N", 0.5, 0.5, 0.1806], ["N", 0.6667, 0.8333, 0.1806], ["N", 0.5, 0.0, 0.1806], ["N", 0.6667, 0.3333, 0.1806], ["N", 0.8333, 0.6667, 0.1806], ["N", 0.8333, 0.1667, 0.1806], ["Ga", 0.0, 0.5, 0.2225], ["Ga", 0.1667, 0.8333, 0.2225], ["Ga", 0.0, 0.0, 0.2225], ["Ga", 0.1667, 0.3333, 0.2225], ["Ga", 0.3333, 0.6667, 0.2225], ["Ga", 0.3333, 0.1667, 0.2225], ["Ga", 0.5, 0.5, 0.2225], ["Ga", 0.6667, 0.8333, 0.2225], ["Ga", 0.5, 0.0, 0.2225], ["Ga", 0.6667, 0.3333, 0.2225], ["Ga", 0.8333, 0.6667, 0.2225], ["Ga", 0.8333, 0.1667, 0.2225], ["N", 0.1667, 0.6667, 0.2362], ["N", 0.3333, 1.0, 0.2362], ["N", 0.1667, 0.1667, 0.2362], ["N", 0.3333, 0.5, 0.2362], ["N", 0.5, 0.8333, 0.2362], ["N", 0.5, 0.3333, 0.2362], ["N", 0.6667, 0.6667, 0.2362], ["N", 0.8333, 1.0, 0.2362], ["N", 0.6667, 0.1667, 0.2362], ["N", 0.8333, 0.5, 0.2362], ["N", 0.0, 0.8333, 0.2362], ["N", 1.0, 0.3333, 0.2362], ["H", 0.3333, 1.0, 0.2581], ["H", 0.1667, 0.1667, 0.2581], ["H", 0.3333, 0.5, 0.2581], ["H", 0.5, 0.8333, 0.2581], ["H", 0.6667, 0.6667, 0.2581], ["H", 0.6667, 0.1667, 0.2581], ["H", 0.8333, 0.5, 0.2581], ["H", 0.0, 0.8333, 0.2581], ["H", 1.0, 0.3333, 0.2581], ["O", 0.8966, 0.8702, 0.8329], ["O", 0.9721, 0.0887, 0.9111], ["O", 0.4717, 0.1877, 0.7387], ["Ti", 0.6349, 0.2145, 0.7558], ["Sc", 0.6508, 0.5107, 0.9444], ["Ti", 0.1319, 0.1414, 0.9378], ["O", 0.7764, 0.6425, 0.8035], ["O", 0.2093, 0.8744, 0.6912], ["Ti", 0.2485, 0.4446, 0.7123], ["O", 0.9825, 0.45, 0.6404], ["O", 0.0104, 0.075, 0.772], ["O", 0.4497, 0.1244, 0.8999], ["Sc", 0.8204, 0.4791, 0.663], ["Sc", 0.1851, 0.6838, 0.7085], ["O", 0.4109, 0.3147, 0.8559], ["O", 0.1971, 0.4157, 0.8457], ["O", 0.6703, 0.3038, 0.6415], ["Ti", 0.2404, 0.8637, 0.8264], ["O", 0.6289, 0.6833, 0.8584], ["O", 0.2986, 0.1359, 0.9597], ["O", 0.8319, 0.5867, 0.8557], ["O", 0.6389, 0.0528, 0.7485], ["O", 0.1723, 0.8314, 0.6386], ["O", 0.2731, 0.5872, 0.7345], ["Sc", 0.6895, 0.7738, 0.8206], ["O", 0.7925, 0.3732, 0.7485], ["O", 0.6308, 0.9685, 0.9105], ["Sc", 0.9754, 0.7941, 0.9356], ["Sc", 0.8132, 0.9489, 0.6727], ["Sc", 0.8586, 0.5501, 0.7276], ["O", 0.5009, 0.5493, 0.6396], ["O", 0.7094, 0.4947, 0.6959], ["O", 0.0964, 0.8515, 0.8513], ["Ti", 0.7248, 0.6253, 0.8783], ["O", 0.3522, 0.6957, 0.96], ["O", 0.7012, 0.369, 0.9594], ["Sc", 0.1687, 0.6647, 0.9391], ["Ti", 0.1536, 0.1523, 0.6596], ["Sc", 0.3523, 0.8808, 0.6591], ["O", 0.6633, 0.8277, 0.6419], ["O", 0.4809, 0.994, 0.9613], ["O", 0.139, 0.2717, 0.9604], ["Ti", 0.6322, 0.5403, 0.7778], ["Ti", 0.4027, 0.6025, 0.7664], ["Sc", 0.5975, 0.5748, 0.7108], ["O", 0.6233, 0.9099, 0.8086], ["O", 0.4619, 0.5004, 0.7467], ["O", 0.3853, 0.7658, 0.6889], ["O", 0.0094, 0.9782, 0.9603], ["O", 0.8165, 0.6749, 0.9622], ["O", 0.2961, 0.1637, 0.6395], ["O", 0.1605, 0.8204, 0.9597], ["O", 0.8247, 0.1508, 0.6419], ["Ti", 0.3373, 0.0416, 0.7126], ["Ti", 0.6636, 0.1443, 0.6644], ["O", 0.8324, 0.1826, 0.9583], ["O", 0.508, 0.7908, 0.7565], ["Ti", 0.5064, 0.8612, 0.9437], ["O", 0.7372, 0.6187, 0.7452], ["O", 0.2789, 0.0396, 0.8132], ["O", 0.0756, 0.643, 0.8236], ["O", 0.9775, 0.6054, 0.9229], ["Ti", 0.1886, 0.8414, 0.7628], ["Ti", 0.4379, 0.2869, 0.8926], ["O", 0.481, 0.0655, 0.6883], ["Sc", 0.4767, 0.9684, 0.8848], ["Ti", 0.2469, 0.2898, 0.8399], ["Ti", 0.4922, 0.6779, 0.661], ["Sc", 0.02, 0.8045, 0.6685], ["O", 0.3417, 0.8902, 0.7354], ["O", 0.2387, 0.2456, 0.7999], ["O", 0.3649, 0.7062, 0.6386], ["O", 0.2435, 0.4923, 0.7867], ["O", 0.3798, 0.8906, 0.8492], ["Ti", 0.1045, 0.2666, 0.7761], ["Ti", 0.9414, 0.7035, 0.8265], ["O", 0.534, 0.1129, 0.7893], ["O", 0.1357, 0.9627, 0.9123], ["O", 0.6465, 0.8557, 0.9615], ["O", 0.9404, 0.8969, 0.6977], ["Sc", 0.5396, 0.8912, 0.7164], ["O", 0.8627, 0.6602, 0.6416], ["O", 0.6049, 0.4646, 0.9017], ["O", 0.5628, 0.3587, 0.7839], ["O", 0.2851, 0.2538, 0.9098], ["O", 0.229, 0.1266, 0.6963], ["O", 0.1063, 0.1188, 0.8493], ["O", 0.0039, 0.1599, 0.6859], ["O", 0.0051, 0.9872, 0.6426], ["Sc", 0.313, 0.001, 0.9346], ["O", 0.0633, 0.8284, 0.7934], ["O", 0.4924, 0.4895, 0.9623], ["O", 0.1207, 0.4597, 0.6906], ["O", 0.1538, 0.2863, 0.7369], ["O", 0.0698, 0.6838, 0.7444], ["Sc", 0.1121, 0.482, 0.8165], ["O", 0.9902, 0.302, 0.7964], ["Ti", 0.9819, 0.3149, 0.666], ["Sc", 0.0726, 0.0085, 0.8086], ["Sc", 0.8749, 0.3977, 0.938], ["O", 0.535, 0.6211, 0.7956], ["O", 0.1349, 0.2967, 0.6411], ["Sc", 0.3839, 0.1766, 0.7812], ["O", 0.2044, 0.0128, 0.7489], ["O", 0.8439, 0.2626, 0.9061], ["O", 0.6921, 0.023, 0.6886], ["O", 0.0457, 0.4912, 0.9632], ["O", 0.8547, 0.7762, 0.8995], ["O", 0.3476, 0.8381, 0.9149], ["O", 0.3166, 0.8309, 0.7906], ["Sc", 0.0628, 0.0668, 0.7231], ["Sc", 0.0172, 0.9513, 0.8767], ["O", 0.4041, 0.5071, 0.6903], ["Ti", 0.8205, 0.1093, 0.9221], ["Ti", 0.5263, 0.9372, 0.7824], ["O", 0.5287, 0.0148, 0.6373], ["O", 0.6274, 0.7597, 0.695], ["O", 0.9859, 0.6232, 0.6905], ["O", 0.825, 0.3034, 0.6834]]}, "structure_after_r2scan": {"lattice_angstrom": [[9.567, 5.524, 0.0], [-9.567, 5.524, 0.0], [0.0, 0.0, 46.687]], "sites_fractional": [["Ga", 0.9996, 0.4954, 0.6014], ["Ga", 0.1661, 0.8322, 0.5997], ["Ga", 0.0008, 0.9982, 0.6013], ["Ga", 0.1648, 0.3311, 0.6011], ["Ga", 0.3353, 0.6694, 0.6001], ["Ga", 0.3318, 0.1667, 0.6011], ["Ga", 0.5009, 0.5053, 0.602], ["Ga", 0.6669, 0.8328, 0.6019], ["Ga", 0.5062, 0.0022, 0.5981], ["Ga", 0.6657, 0.3295, 0.6019], ["Ga", 0.8366, 0.6668, 0.6023], ["Ga", 0.8334, 0.1655, 0.6016], ["N", 0.1649, 0.6635, 0.5873], ["N", 0.3359, 0.0017, 0.5871], ["N", 0.1648, 0.1652, 0.5869], ["N", 0.331, 0.4988, 0.5877], ["N", 0.5036, 0.8339, 0.586], ["N", 0.5005, 0.3358, 0.5889], ["N", 0.6708, 0.6681, 0.5878], ["N", 0.8344, 0.9992, 0.5882], ["N", 0.6715, 0.1694, 0.5862], ["N", 0.833, 0.4983, 0.5881], ["N", 0.9999, 0.8334, 0.5871], ["N", 0.9993, 0.3301, 0.5871], ["Ga", 0.1661, 0.6657, 0.5455], ["Ga", 0.3336, 0.0006, 0.5453], ["Ga", 0.166, 0.1664, 0.5454], ["Ga", 0.3328, 0.4995, 0.5457], ["Ga", 0.501, 0.8333, 0.5449], ["Ga", 0.5004, 0.3341, 0.5462], ["Ga", 0.6677, 0.6671, 0.546], ["Ga", 0.8334, 0.9999, 0.546], ["Ga", 0.6682, 0.1678, 0.545], ["Ga", 0.8333, 0.4999, 0.5461], ["Ga", 0.9993, 0.8333, 0.5454], ["Ga", 0.9998, 0.3328, 0.5455], ["N", 0.0, 0.5, 0.5316], ["N", 0.1667, 0.8333, 0.5316], ["N", 0.0, 0.0, 0.5316], ["N", 0.1667, 0.3333, 0.5316], ["N", 0.3333, 0.6667, 0.5316], ["N", 0.3333, 0.1667, 0.5316], ["N", 0.5, 0.5, 0.5316], ["N", 0.6667, 0.8333, 0.5316], ["N", 0.5, 0.0, 0.5316], ["N", 0.6667, 0.3333, 0.5316], ["N", 0.8333, 0.6667, 0.5316], ["N", 0.8333, 0.1667, 0.5316], ["Ga", 0.0, 0.5, 0.4897], ["Ga", 0.1667, 0.8333, 0.4897], ["Ga", 0.0, 0.0, 0.4897], ["Ga", 0.1667, 0.3333, 0.4897], ["Ga", 0.3333, 0.6667, 0.4897], ["Ga", 0.3333, 0.1667, 0.4897], ["Ga", 0.5, 0.5, 0.4897], ["Ga", 0.6667, 0.8333, 0.4897], ["Ga", 0.5, 0.0, 0.4897], ["Ga", 0.6667, 0.3333, 0.4897], ["Ga", 0.8333, 0.6667, 0.4897], ["Ga", 0.8333, 0.1667, 0.4897], ["N", 0.1667, 0.6667, 0.476], ["N", 0.3333, 1.0, 0.476], ["N", 0.1667, 0.1667, 0.476], ["N", 0.3333, 0.5, 0.476], ["N", 0.5, 0.8333, 0.476], ["N", 0.5, 0.3333, 0.476], ["N", 0.6667, 0.6667, 0.476], ["N", 0.8333, 1.0, 0.476], ["N", 0.6667, 0.1667, 0.476], ["N", 0.8333, 0.5, 0.476], ["N", 0.0, 0.8333, 0.476], ["N", 1.0, 0.3333, 0.476], ["Ga", 0.1667, 0.6667, 0.4341], ["Ga", 0.3333, 1.0, 0.4341], ["Ga", 0.1667, 0.1667, 0.4341], ["Ga", 0.3333, 0.5, 0.4341], ["Ga", 0.5, 0.8333, 0.4341], ["Ga", 0.5, 0.3333, 0.4341], ["Ga", 0.6667, 0.6667, 0.4341], ["Ga", 0.8333, 1.0, 0.4341], ["Ga", 0.6667, 0.1667, 0.4341], ["Ga", 0.8333, 0.5, 0.4341], ["Ga", 0.0, 0.8333, 0.4341], ["Ga", 1.0, 0.3333, 0.4341], ["N", 0.0, 0.5, 0.4204], ["N", 0.1667, 0.8333, 0.4204], ["N", 0.0, 0.0, 0.4204], ["N", 0.1667, 0.3333, 0.4204], ["N", 0.3333, 0.6667, 0.4204], ["N", 0.3333, 0.1667, 0.4204], ["N", 0.5, 0.5, 0.4204], ["N", 0.6667, 0.8333, 0.4204], ["N", 0.5, 0.0, 0.4204], ["N", 0.6667, 0.3333, 0.4204], ["N", 0.8333, 0.6667, 0.4204], ["N", 0.8333, 0.1667, 0.4204], ["Ga", 0.0, 0.5, 0.3785], ["Ga", 0.1667, 0.8333, 0.3785], ["Ga", 0.0, 0.0, 0.3785], ["Ga", 0.1667, 0.3333, 0.3785], ["Ga", 0.3333, 0.6667, 0.3785], ["Ga", 0.3333, 0.1667, 0.3785], ["Ga", 0.5, 0.5, 0.3785], ["Ga", 0.6667, 0.8333, 0.3785], ["Ga", 0.5, 0.0, 0.3785], ["Ga", 0.6667, 0.3333, 0.3785], ["Ga", 0.8333, 0.6667, 0.3785], ["Ga", 0.8333, 0.1667, 0.3785], ["N", 0.1667, 0.6667, 0.3647], ["N", 0.3333, 1.0, 0.3647], ["N", 0.1667, 0.1667, 0.3647], ["N", 0.3333, 0.5, 0.3647], ["N", 0.5, 0.8333, 0.3647], ["N", 0.5, 0.3333, 0.3647], ["N", 0.6667, 0.6667, 0.3647], ["N", 0.8333, 1.0, 0.3647], ["N", 0.6667, 0.1667, 0.3647], ["N", 0.8333, 0.5, 0.3647], ["N", 0.0, 0.8333, 0.3647], ["N", 1.0, 0.3333, 0.3647], ["H", 0.3333, 1.0, 0.3429], ["H", 0.1667, 0.1667, 0.3429], ["H", 0.3333, 0.5, 0.3429], ["H", 0.5, 0.8333, 0.3429], ["H", 0.6667, 0.6667, 0.3429], ["H", 0.6667, 0.1667, 0.3429], ["H", 0.8333, 0.5, 0.3429], ["H", 0.0, 0.8333, 0.3429], ["H", 1.0, 0.3333, 0.3429], ["Ga", 0.0061, 0.5004, 0.0015], ["Ga", 0.1657, 0.8339, 0.0004], ["Ga", 0.0007, 0.999, 0.9995], ["Ga", 0.162, 0.3285, 0.9989], ["Ga", 0.3356, 0.669, 0.9997], ["Ga", 0.3292, 0.1669, 0.9991], ["Ga", 0.495, 0.4991, 0.0006], ["Ga", 0.6654, 0.8347, 1.0], ["Ga", 0.4981, 0.0025, 0.0016], ["Ga", 0.6696, 0.3369, 0.999], ["Ga", 0.8312, 0.6687, 0.0016], ["Ga", 0.8333, 0.1672, 0.9981], ["N", 0.17, 0.6702, 0.0139], ["N", 0.3308, 0.0012, 0.0137], ["N", 0.1652, 0.1657, 0.0142], ["N", 0.3269, 0.4982, 0.0129], ["N", 0.4996, 0.8356, 0.0144], ["N", 0.4998, 0.3314, 0.013], ["N", 0.6632, 0.668, 0.0143], ["N", 0.8341, 0.0016, 0.0126], ["N", 0.6679, 0.1693, 0.0127], ["N", 0.8369, 0.5023, 0.0136], ["N", 0.0001, 0.8332, 0.0141], ["N", 0.998, 0.3298, 0.0139], ["Ga", 0.1676, 0.6675, 0.0557], ["Ga", 0.3327, 0.0004, 0.0556], ["Ga", 0.1666, 0.1666, 0.0555], ["Ga", 0.3318, 0.4995, 0.0552], ["Ga", 0.4999, 0.8333, 0.0558], ["Ga", 0.4999, 0.3325, 0.0551], ["Ga", 0.666, 0.6671, 0.0558], ["Ga", 0.8337, 0.0006, 0.0549], ["Ga", 0.6676, 0.1676, 0.0551], ["Ga", 0.8338, 0.5001, 0.0555], ["Ga", 0.0003, 0.8337, 0.0558], ["Ga", 0.9999, 0.3321, 0.0555], ["N", 0.0, 0.5, 0.0693], ["N", 0.1667, 0.8333, 0.0693], ["N", 0.0, 0.0, 0.0693], ["N", 0.1667, 0.3333, 0.0693], ["N", 0.3333, 0.6667, 0.0693], ["N", 0.3333, 0.1667, 0.0693], ["N", 0.5, 0.5, 0.0693], ["N", 0.6667, 0.8333, 0.0693], ["N", 0.5, 0.0, 0.0693], ["N", 0.6667, 0.3333, 0.0693], ["N", 0.8333, 0.6667, 0.0693], ["N", 0.8333, 0.1667, 0.0693], ["Ga", 0.0, 0.5, 0.1113], ["Ga", 0.1667, 0.8333, 0.1113], ["Ga", 0.0, 0.0, 0.1113], ["Ga", 0.1667, 0.3333, 0.1113], ["Ga", 0.3333, 0.6667, 0.1113], ["Ga", 0.3333, 0.1667, 0.1113], ["Ga", 0.5, 0.5, 0.1113], ["Ga", 0.6667, 0.8333, 0.1113], ["Ga", 0.5, 0.0, 0.1113], ["Ga", 0.6667, 0.3333, 0.1113], ["Ga", 0.8333, 0.6667, 0.1113], ["Ga", 0.8333, 0.1667, 0.1113], ["N", 0.1667, 0.6667, 0.125], ["N", 0.3333, 1.0, 0.125], ["N", 0.1667, 0.1667, 0.125], ["N", 0.3333, 0.5, 0.125], ["N", 0.5, 0.8333, 0.125], ["N", 0.5, 0.3333, 0.125], ["N", 0.6667, 0.6667, 0.125], ["N", 0.8333, 1.0, 0.125], ["N", 0.6667, 0.1667, 0.125], ["N", 0.8333, 0.5, 0.125], ["N", 0.0, 0.8333, 0.125], ["N", 1.0, 0.3333, 0.125], ["Ga", 0.1667, 0.6667, 0.1669], ["Ga", 0.3333, 1.0, 0.1669], ["Ga", 0.1667, 0.1667, 0.1669], ["Ga", 0.3333, 0.5, 0.1669], ["Ga", 0.5, 0.8333, 0.1669], ["Ga", 0.5, 0.3333, 0.1669], ["Ga", 0.6667, 0.6667, 0.1669], ["Ga", 0.8333, 1.0, 0.1669], ["Ga", 0.6667, 0.1667, 0.1669], ["Ga", 0.8333, 0.5, 0.1669], ["Ga", 0.0, 0.8333, 0.1669], ["Ga", 1.0, 0.3333, 0.1669], ["N", 0.0, 0.5, 0.1806], ["N", 0.1667, 0.8333, 0.1806], ["N", 0.0, 0.0, 0.1806], ["N", 0.1667, 0.3333, 0.1806], ["N", 0.3333, 0.6667, 0.1806], ["N", 0.3333, 0.1667, 0.1806], ["N", 0.5, 0.5, 0.1806], ["N", 0.6667, 0.8333, 0.1806], ["N", 0.5, 0.0, 0.1806], ["N", 0.6667, 0.3333, 0.1806], ["N", 0.8333, 0.6667, 0.1806], ["N", 0.8333, 0.1667, 0.1806], ["Ga", 0.0, 0.5, 0.2225], ["Ga", 0.1667, 0.8333, 0.2225], ["Ga", 0.0, 0.0, 0.2225], ["Ga", 0.1667, 0.3333, 0.2225], ["Ga", 0.3333, 0.6667, 0.2225], ["Ga", 0.3333, 0.1667, 0.2225], ["Ga", 0.5, 0.5, 0.2225], ["Ga", 0.6667, 0.8333, 0.2225], ["Ga", 0.5, 0.0, 0.2225], ["Ga", 0.6667, 0.3333, 0.2225], ["Ga", 0.8333, 0.6667, 0.2225], ["Ga", 0.8333, 0.1667, 0.2225], ["N", 0.1667, 0.6667, 0.2362], ["N", 0.3333, 1.0, 0.2362], ["N", 0.1667, 0.1667, 0.2362], ["N", 0.3333, 0.5, 0.2362], ["N", 0.5, 0.8333, 0.2362], ["N", 0.5, 0.3333, 0.2362], ["N", 0.6667, 0.6667, 0.2362], ["N", 0.8333, 1.0, 0.2362], ["N", 0.6667, 0.1667, 0.2362], ["N", 0.8333, 0.5, 0.2362], ["N", 0.0, 0.8333, 0.2362], ["N", 1.0, 0.3333, 0.2362], ["H", 0.3333, 1.0, 0.2581], ["H", 0.1667, 0.1667, 0.2581], ["H", 0.3333, 0.5, 0.2581], ["H", 0.5, 0.8333, 0.2581], ["H", 0.6667, 0.6667, 0.2581], ["H", 0.6667, 0.1667, 0.2581], ["H", 0.8333, 0.5, 0.2581], ["H", 0.0, 0.8333, 0.2581], ["H", 1.0, 0.3333, 0.2581], ["O", 0.8953, 0.8825, 0.8328], ["O", 0.9703, 0.0948, 0.9113], ["O", 0.4724, 0.2004, 0.7383], ["Ti", 0.6335, 0.2258, 0.7554], ["Sc", 0.6519, 0.5165, 0.9441], ["Ti", 0.1302, 0.1465, 0.9378], ["O", 0.7741, 0.6562, 0.8034], ["O", 0.2083, 0.8864, 0.6912], ["Ti", 0.2463, 0.4563, 0.7124], ["O", 0.9821, 0.4566, 0.6404], ["O", 0.0072, 0.0864, 0.7717], ["O", 0.4455, 0.1317, 0.8999], ["Sc", 0.8209, 0.4877, 0.6634], ["Sc", 0.1841, 0.6966, 0.7088], ["O", 0.4068, 0.325, 0.8559], ["O", 0.1932, 0.4267, 0.8461], ["O", 0.6712, 0.3118, 0.6414], ["Ti", 0.2378, 0.8753, 0.8267], ["O", 0.6271, 0.694, 0.8587], ["O", 0.2969, 0.1406, 0.9599], ["O", 0.8276, 0.597, 0.8552], ["O", 0.6372, 0.0637, 0.7483], ["O", 0.1713, 0.838, 0.6386], ["O", 0.2704, 0.5992, 0.7345], ["Sc", 0.6876, 0.7861, 0.8209], ["O", 0.7898, 0.3878, 0.749], ["O", 0.6283, 0.9765, 0.9106], ["Sc", 0.974, 0.8009, 0.9358], ["Sc", 0.8123, 0.9589, 0.6726], ["Sc", 0.8581, 0.5652, 0.7279], ["O", 0.5001, 0.5566, 0.6395], ["O", 0.7102, 0.508, 0.696], ["O", 0.0932, 0.8613, 0.8516], ["Ti", 0.7219, 0.6335, 0.8783], ["O", 0.3493, 0.7015, 0.9599], ["O", 0.7015, 0.3747, 0.9593], ["Sc", 0.1683, 0.6708, 0.9382], ["Ti", 0.1546, 0.1605, 0.6595], ["Sc", 0.3515, 0.8916, 0.6591], ["O", 0.6634, 0.8352, 0.6417], ["O", 0.4793, 0.9985, 0.9614], ["O", 0.1375, 0.2763, 0.9606], ["Ti", 0.6281, 0.5533, 0.778], ["Ti", 0.3992, 0.614, 0.7666], ["Sc", 0.5953, 0.5851, 0.7109], ["O", 0.6224, 0.9233, 0.8085], ["O", 0.4586, 0.5132, 0.7469], ["O", 0.384, 0.7777, 0.689], ["O", 0.0077, 0.9822, 0.9603], ["O", 0.8169, 0.6789, 0.9624], ["O", 0.295, 0.1674, 0.6395], ["O", 0.1592, 0.8255, 0.9594], ["O", 0.8258, 0.1571, 0.642], ["Ti", 0.3371, 0.0537, 0.7124], ["Ti", 0.662, 0.1528, 0.6643], ["O", 0.8311, 0.188, 0.9582], ["O", 0.5051, 0.802, 0.7565], ["Ti", 0.5047, 0.8663, 0.9435], ["O", 0.7328, 0.6307, 0.7453], ["O", 0.2758, 0.0509, 0.8135], ["O", 0.0748, 0.6564, 0.8232], ["O", 0.9761, 0.6108, 0.9227], ["Ti", 0.189, 0.8559, 0.7629], ["Ti", 0.4344, 0.2947, 0.8923], ["O", 0.4794, 0.078, 0.6878], ["Sc", 0.4741, 0.976, 0.8851], ["Ti", 0.2423, 0.3, 0.84], ["Ti", 0.4917, 0.6863, 0.6606], ["Sc", 0.0195, 0.814, 0.6683], ["O", 0.341, 0.9033, 0.7354], ["O", 0.2325, 0.2548, 0.8002], ["O", 0.3643, 0.7135, 0.6385], ["O", 0.2396, 0.5015, 0.7871], ["O", 0.3772, 0.9001, 0.8495], ["Ti", 0.1011, 0.2779, 0.7761], ["Ti", 0.9397, 0.7165, 0.8263], ["O", 0.5312, 0.1258, 0.7887], ["O", 0.1342, 0.9714, 0.9126], ["O", 0.6439, 0.8592, 0.9613], ["O", 0.9403, 0.908, 0.6977], ["Sc", 0.5396, 0.8993, 0.7162], ["O", 0.8629, 0.6664, 0.6415], ["O", 0.6022, 0.4712, 0.9015], ["O", 0.5543, 0.3712, 0.784], ["O", 0.2828, 0.2621, 0.9099], ["O", 0.2281, 0.139, 0.6966], ["O", 0.104, 0.1284, 0.8496], ["O", 0.0016, 0.1682, 0.6861], ["O", 0.0043, 0.9942, 0.6426], ["Sc", 0.312, 0.0074, 0.9347], ["O", 0.0614, 0.8417, 0.7936], ["O", 0.4942, 0.495, 0.9622], ["O", 0.1193, 0.4686, 0.6904], ["O", 0.1522, 0.2983, 0.737], ["O", 0.0686, 0.6989, 0.7444], ["Sc", 0.1073, 0.4916, 0.8168], ["O", 0.9868, 0.3137, 0.7965], ["Ti", 0.9808, 0.3218, 0.6659], ["Sc", 0.0694, 0.021, 0.8083], ["Sc", 0.8754, 0.4043, 0.9377], ["O", 0.5326, 0.6353, 0.7957], ["O", 0.1351, 0.3027, 0.6409], ["Sc", 0.381, 0.1865, 0.781], ["O", 0.2073, 0.028, 0.7494], ["O", 0.844, 0.269, 0.9058], ["O", 0.6898, 0.0318, 0.6884], ["O", 0.0455, 0.4976, 0.9629], ["O", 0.8525, 0.7827, 0.8997], ["O", 0.3457, 0.8451, 0.9149], ["O", 0.3157, 0.8448, 0.7906], ["Sc", 0.0597, 0.0794, 0.7228], ["Sc", 0.0151, 0.9604, 0.8769], ["O", 0.4021, 0.5185, 0.6904], ["Ti", 0.8186, 0.1157, 0.9221], ["Ti", 0.5249, 0.9497, 0.7821], ["O", 0.5287, 0.0215, 0.6374], ["O", 0.6259, 0.7704, 0.6952], ["O", 0.986, 0.6331, 0.6906], ["O", 0.8243, 0.3108, 0.6834]]}, "definitions": "The barrier for holes is the channel's valence edge less the insulator's, and that for electrons is the insulator's conduction edge less the channel's. By our own rule, the glass's valence edge passes over one filled level for every 20 anions, which in oxides usually puts it 0.2 to 0.7 eV under the highest, and with nitrogen can put it further. Its conduction edge passes over up to as many empty levels that are spread over fewer than ten atoms.", "run_times": ["r²SCAN and HSE06 on the channel's crystal (4 atoms): 11 s on 16 vCPUs (Intel Xeon).", "melt, quench and vibrations of the glass with PET-MAD, 6 runs (110 atoms): 2,311 to 3,301 s each on 4 vCPUs (AMD EPYC).", "r²SCAN relaxation of the glass in the DFT code, 6 runs (110 atoms): 186 to 826 s each on 16 vCPUs (AMD EPYC, Intel Xeon).", "levels of the glass in the DFT code, once with HSE06 and twice with dielectric-dependent PBE0, 6 runs (110 atoms): 238 to 871 s each on 16 vCPUs (AMD EPYC, Intel Xeon).", "melt and quench of the insulator on the channel with PET-MAD, 10 runs (287 atoms): 750 to 1,687 s each on 16 vCPUs (AMD EPYC, Intel Xeon).", "r²SCAN relaxation of the stack in the DFT code, 10 runs (377 atoms): 358 to 1,179 s each on 16 vCPUs (AMD EPYC, Intel Xeon)."]}